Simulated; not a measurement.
{"formula": "Sr2CaBN3", "space_group": "P4/mmm", "property": "vacancy", "of": {"defect": "Ca vacancy", "charge": 0}, "method": {"name": "r²SCAN supercell, relaxed in a fixed cell", "program": "dft", "known_error": "In 25 pure metals the vacancy's energy was 0.3 eV from the measured one on average and up to 1.1 eV off, and five vacancies other than O's in compounds with a gap were 0.2 to 1.1 eV too low; no alloy or metallic compound was checked, and of magnetic compounds only two oxides, whose O vacancies were 0.3 and 0.9 eV too high."}, "notes": ["Only the neutral defect was calculated, though in a crystal with a gap a charged one may cost less.", "The remaining notes are on the crystal's structure and ground state.", "The gap in r²SCAN is typically 20 to 30% too narrow, by our tests."], "values": {"formation_energy_with_its_atom_put_in_its_element_eV": null, "element_as": null, "change_of_net_moment_muB": null}, "structure": {"cell": {"a": 3.716, "c": 8.379}, "sites": [["Sr", "2g", 0, 0, 0.2849], ["Ca", "1c", 0.5, 0.5, 0], ["B", "1d", 0.5, 0.5, 0.5], ["N", "1a", 0, 0, 0], ["N", "2h", 0.5, 0.5, 0.3392]], "relaxed_in": "r²SCAN", "starting_structure": "a calculated one, made by putting other elements into a structure from the Materials Project or the Crystallography Open Database and relaxing it with the learned potential PET-OMat"}, "ground_state": {"method": "r²SCAN", "program": "dft", "energy_above_hull_meV_per_atom": 18, "magnetic_order": "none"}, "notes_on_the_results": {"notes": ["Its energy isn't settled. Of the 41 atoms over 5.3 Å away, it moves 3 by more than the 0.5 Å that is allowed. The largest such move is N's 2.00 Å, so the supercell may be too small for it, or the crystal unstable. With the atom put back, the supercell doesn't return to the crystal's state, but stays 2.29 eV above it. In a supercell of 70 atoms that repeats every 11.8 Å, the calculation gave 3.35 eV for the vacancy, against fcc Ca (space group Fm-3m). Relaxed again without the vacancy, the supercell stays 2.29 eV above the undistorted crystal, so the vacancy is set against the undistorted one, with only 0.05 eV taken off for that. A lone vacancy's energy in this crystal may be very different, so nothing here counts as a value. A learned potential (PET-OMat) gave DFT its first guess. Two further starting structures for DFT had a new bond between two of the vacancy's anions. One of those gave the lowest form."]}, "run_times": {"this_property": ["The learned potential PET-OMat, relaxations of a supercell with a vacancy (69 atoms, 1 defect position): 81 s on 16 vCPUs (AMD EPYC).", "r²SCAN relaxation in a fixed cell, 6 runs (2×2×2 k-mesh): from 25 s (69 atoms, 8 steps) to 2.1 min (69 atoms, 27 steps) on 16 vCPUs (AMD EPYC), summing to 5.4 min.", "r²SCAN single point, 12 runs: from 23 s to 42 s (both of those: 69 atoms, 2×2×2 k-mesh, spin-polarised) on 16 vCPUs (AMD EPYC), summing to 6.3 min.", "r²SCAN single point, 3 runs: from 5 s (7 atoms, 80 k-points) to 41 s (69 atoms, 2×2×2 k-mesh) on 4 vCPUs (AMD EPYC), summing to 52 s.", "Together these used 3.5 vCPU-hours.", "Its runs, timed or not, include those on the perfect crystal, but not any shared ones behind its element's energy."]}}